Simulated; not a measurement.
{"formula": "C2H8AsNO6", "space_group": "P2_1/c", "property": "band gap", "method": {"name": "HSE06, without phonons or spin–orbit coupling, but for the values that name the coupling", "program": "dft", "known_error": "In our tests on crystals of molecules or rare-gas atoms, HSE06's gap was 2 to 4.6 eV narrower than our G₀W₀'s and 3.8 narrower than one measured band gap, though 0.3 above one edge of absorption."}, "notes": ["Coordinates of k are in the reciprocal axes of the conventional cell."], "structure": {"cell": {"a": 7.789, "b": 4.671, "c": 17.363, "beta": 91.82}, "sites": [["C", "4e", 0.2064, 0.2348, 0.0696], ["C", "4e", 0.2817, 0.1346, 0.4989], ["H", "4e", -0.0042, 0.2068, 0.8167], ["H", "4e", 0.091, 0.1158, 0.0524], ["H", "4e", 0.1708, 0.1037, 0.6114], ["H", "4e", 0.2619, 0.6687, 0.9266], ["H", "4e", 0.2814, 0.5884, 0.6486], ["H", "4e", 0.3845, 0.5927, 0.5647], ["H", "4e", 0.3698, 0.0828, 0.308], ["H", "4e", 0.4383, 0.1472, 0.1294], ["As", "4e", 0.25, 0.5319, 0.2944], ["O", "4e", 0.0902, 0.1112, 0.8487], ["O", "4e", 0.1786, 0.6612, 0.2105], ["O", "4e", 0.2094, 0.6082, 0.9781], ["O", "4e", 0.3465, 0.7231, 0.8513], ["O", "4e", 0.392, 0.2415, 0.7762], ["O", "4e", 0.3974, 0.2497, 0.965], ["N", "4e", 0.3332, 0.0372, 0.1057]], "relaxed_in": "r²SCAN+rVV10", "starting_structure": "a measured one from the Crystallography Open Database"}, "values": {"band_gap_eV": 6.31, "gap_type": "indirect", "valence_top_at": "zone-boundary point k = (0.5, 0, 0)", "conduction_bottom_at": "Γ", "least_direct_gap_eV": 6.35, "least_direct_gap_at": "Γ", "band_gap_with_spin_orbit_eV": 6.31}, "ground_state": {"method": "r²SCAN+rVV10", "program": "dft", "energy_above_hull_meV_per_atom": 103, "band_gap_eV": 4.93, "magnetic_order": "none"}, "notes_on_the_results": {"notes": ["Spin–orbit coupling doesn't change the gap in r²SCAN on this structure, and so is taken not to change HSE06's."]}, "run_times": {"this_property": ["HSE06 single point with band energies (72 atoms, 8 k-points, bands at 4 k-points): 57 s on 16 vCPUs (Intel Xeon).", "r²SCAN single point, 2 runs (72 atoms): 14 s (18 k-points) and 45 s (70 k-points) on 16 vCPUs (Intel Xeon).", "r²SCAN single point with band energies, 2 runs (72 atoms, 18 k-points): 28 s (bands at 47 k-points) and 33 s (bands at 20 k-points) on 16 vCPUs (Intel Xeon).", "r²SCAN+SOC single point with band energies (72 atoms, 18 k-points, with a search for the band edges over many further k-points): 31 s on 16 vCPUs (Intel Xeon).", "Together these used 55 vCPU-minutes.", "Of these, the runs added for a study of the band edges with spin–orbit coupling (methods run: r²SCAN, r²SCAN+SOC) used 40 vCPU-minutes.", "A calculation may also rest on runs that weren't added for it."]}}